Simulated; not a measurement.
{"formula": "CaFeAs2O7", "space_group": "P2_1/c", "property": "refractive index and optical absorption", "method": {"name": "r²SCAN+U by independent particles, moved to HSE06's gap, without excitons, local fields, phonons or spin–orbit coupling", "program": "dft", "known_error": "We have no test on magnets, and in our tests on 54 other crystals with direct gaps over 1.2 eV, it missed the refractive index measured below the gap by 3% on average."}, "notes": ["In a magnet one shift for all transitions is crude, and those within an ion's own shell, which colour many such crystals, are missing.", "The onsets share the error of HSE06's gap. In our tests on 44 magnetic insulators of 3d metals, HSE06 missed the measured gap, mostly an edge of absorption, by 0.7 eV on average, and was usually too wide.", "The remaining notes are on the crystal's structure and ground state.", "In our tests on oxides, the gap in r²SCAN with a U missed measured ones by 0.5 eV on average, and was about as often too wide as too narrow.", "r²SCAN+U can choose the wrong magnetic order, or give one to a crystal that really has none."], "caution": "Some of these results are doubtful; see the notes after them.", "values": {"refractive_index_at_long_wavelengths": 1.77, "electronic_permittivity": 3.15, "refractive_index_at_589_nm": 1.8, "refractive_index_at_589_nm_by_polarisation": {"at 36° from c": 1.78, "at 15° from a": 1.81, "along b": 1.82}, "birefringence_at_long_wavelengths": 0.042, "birefringence_at_589_nm": 0.044, "abbe_number": null, "onset_of_direct_absorption_at_1_per_μm_eV": 4.64, "onset_above_band_gap_eV": 1.91, "onset_of_direct_absorption_at_10_per_μm_eV": 5.56, "direct_absorption_at_589_nm_per_μm": 0, "efficiency_of_an_ideal_solar_cell_0.5_μm_thick_by_direct_absorption_percent": 0.5}, "structure": {"cell": {"a": 7.477, "b": 9.017, "c": 9.486, "beta": 111.68}, "sites": [["Ca", "4e", 0.2412, 0.0645, 0.0815], ["Fe", "4e", 0.3056, 0.0588, 0.6907], ["As", "4e", 0.0756, 0.7399, 0.761], ["As", "4e", 0.4765, 0.7063, 0.0394], ["O", "4e", 0.0574, 0.6326, 0.613], ["O", "4e", 0.1282, 0.2419, 0.7054], ["O", "4e", 0.1604, 0.5884, 0.2633], ["O", "4e", 0.2453, 0.65, 0.9208], ["O", "4e", 0.3707, 0.2048, 0.5528], ["O", "4e", 0.4791, 0.0793, 0.3245], ["O", "4e", 0.4741, 0.6199, 0.6011]], "relaxed_in": "r²SCAN+U (U = 2.5 eV on Fe)", "starting_structure": "a calculated one from the Materials Project"}, "ground_state": {"method": "r²SCAN+U", "program": "dft", "energy_above_hull_meV_per_atom": 19, "magnetic_order": "antiferromagnetic"}, "notes_on_the_results": {"notes": ["Every transition is moved up by 0.61 eV, which makes the least direct gap 2.73 eV, as in HSE06. That is also its band gap.", "The transition across r²SCAN+U's least direct gap is forbidden or nearly so: its Kane energy 2|p|²/m is under 0.01 eV. The first transition at that point whose mean Kane energy is 1 eV or more lies 2.48 eV higher.", "Direct absorption that is under 1 per μm, but can still matter in a thick piece, begins at the least direct gap of 2.73 eV.", "Some polarisation reaches 1 per μm at 4.19 eV, but from 4.21 to 4.40 eV none does, and only at 4.69 eV do they all. The first polarisation lies along b and the last along b, 0° apart. In between, the strongest absorption falls back to 0.66 per μm, at 4.27 eV.", "The mean index rises by 0.0216 from 656 to 486 nm, for an Abbe number of 37.1, which doesn't count, since the crystal absorbs at or near those wavelengths.", "Sunlight (AM1.5G) offers 3.7 mA/cm² above the band gap of 2.73 eV, of which a film 500 nm thick on a mirror, with no reflection at its front, absorbs 0.2. With only the radiative loss of a perfect absorber with that gap, a film's efficiency would be 0.5%.", "A weaker band lies below the main absorption, and the onset at 1 per μm may be either's."]}, "run_times": {"this_property": ["HSE06 single point (88 atoms, 4 k-points, spin-polarised): 48 min on 32 vCPUs (AMD EPYC).", "r²SCAN+U single point with independent-particle optics (88 atoms, 36 k-points, 335 empty bands, spin-polarised): 1.8 h on 32 vCPUs (AMD EPYC).", "r²SCAN+U single point with independent-particle optics (88 atoms, 36 k-points, 1 k-point for the optics, 202 empty bands, spin-polarised): 11 min on 16 vCPUs (AMD EPYC).", "Together these used 85 vCPU-hours."]}}